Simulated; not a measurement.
{"formula": "YNiIn", "space_group": "P-62m", "property": "electric field gradients and quadrupole couplings", "method": {"name": "r²SCAN", "program": "our DFT code", "known_error": "In our tests on 74 crystals, 83 quadrupole couplings of various elements lay typically 10% from the measured ones, and within 25% four times in five, though small ones can be far off."}, "notes": ["The gradients are for atoms at rest. Vzz is the tensor's principal value of largest size. A coupling is the size of eQVzz/h, for the isotope's tabulated quadrupole moment Q (Stone, IAEA, INDC(NDS)-0833, 2021). A site's number counts its element's sites in the structure's order.", "Spin–orbit coupling is left out, which can move the gradients at and beside In. In our tests it moved some heavy elements' by next to nothing, and Bi's in Bi₂Se₃ by over half."], "caution": "Some of these results are doubtful; see the notes after them.", "structure": {"cell": {"a": 7.43, "c": 3.767}, "sites": [["Y", "3f", 0.4112, 0, 0], ["Ni", "1a", 0, 0, 0], ["Ni", "2d", "1/3", "2/3", 0.5], ["In", "3g", 0.7468, 0, 0.5]], "relaxed_in": "r²SCAN", "starting_structure": "a calculated one from the Materials Project"}, "values": {"sites": {"Y": {"Vzz_1e21_V_per_m2": 1.69, "asymmetry": 0.76}, "Ni1": {"Vzz_1e21_V_per_m2": 3.25, "asymmetry": 0.0, "isotope": "61Ni", "quadrupole_coupling_size_MHz": 12.7, "highest_NQR_line_MHz": 6.37}, "Ni2": {"Vzz_1e21_V_per_m2": 6.75, "asymmetry": 0.0, "isotope": "61Ni", "quadrupole_coupling_size_MHz": 26.4, "highest_NQR_line_MHz": 13.2}, "In": {"Vzz_1e21_V_per_m2": -3.89, "asymmetry": 0.38, "Vzz_axis": "at right angles to c", "isotope": "115In", "quadrupole_coupling_size_MHz": 72.6, "highest_NQR_line_MHz": 12.0}}}, "ground_state": {"method": "r²SCAN", "program": "our DFT code", "energy_above_hull_meV_per_atom": 3, "magnetic_order": "none"}, "notes_on_the_results": {"notes": ["By Löwdin's projections, In's p orbital along the axis of Vzz holds 0.90 electrons, and the two across it 0.80 each on average. These counts move charge from anions to cations, so they compare only between sites with like neighbours, and to about 0.03 electron. So small an imbalance says little about the gradient.", "The gradient at Ni1 and Ni2 is less sure than the known error says. In our repeats of gradients over 0.3 × 10²¹ V/m² that passed our other checks, our DFT code's and VASP's sizes differed by over a quarter at 17 of 48 sites of Ni and 12 of 44 of Ir, against 4% of all others.", "At Y, Ni1 and Ni2, a coarser mesh of k-points may change the gradient by up to a quarter, or by 0.04 × 10²¹ V/m² where it is small.", "The remaining notes are on the crystal's structure and ground state.", "Learned potentials relaxed some other structures of this formula and put them higher, and DFT didn't calculate them, so one may still be lower."]}, "run_times": {"this_property": ["Our DFT code, r²SCAN single point with electric field gradients (9 atoms, 2,662 k-points): 13 s on 16 vCPUs (AMD EPYC).", "Our DFT code, r²SCAN single point with electric field gradients (9 atoms, 1,377 k-points): 23 s on 4 vCPUs (AMD EPYC).", "Our DFT code, r²SCAN single point (9 atoms, 637 k-points): 25 s on 4 vCPUs (AMD EPYC).", "Together these used 6.7 vCPU-minutes."]}}